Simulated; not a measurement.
{"series": "Kinks every 4 periods in the step along [1-10] between the (110) terraces of fcc crystals", "what_changes": "the crystal", "about": "These values are gathered from the members' own records, and the series may have further members that aren't given here. A pair of members is compared in the methods that have both. The methods disagree on it if two put it in opposite orders, each by more than any stated margin, and it's otherwise too close to tell if one is within that margin. Signs are counted likewise. A percentage is null where the mean size is within the margin. Agreement between methods doesn't show that they're right.", "quantities": [{"quantity": "the kink's energy, in meV", "methods_and_checks": ["Single points in VASP on PBEsol's structures, each stretched to the method's own bulk lattice, at 0 K and with no reconstruction. The slabs are about 12.5 Å thick, with 0.3 eV of smearing. The method missed our check against ten measured kink energies: r²SCAN+rVV10 was within about 35% on Cu, Ag and Ni, up to 53% high on Pt, and far off on Pb. It was far off on TiN too, in a comparison that isn't like for like."], "members": [{"member": "Cu", "r²SCAN+rVV10": 171.0, "PBEsol": 170.0, "RPBE": 138.0, "LDA": 180.0}, {"member": "Ir", "note": "A numerical check moves PBEsol's 367 meV by 87 meV, so the values may be off by about as much. ", "r²SCAN+rVV10": 358.0, "PBEsol": 367.0, "RPBE": 311.0, "LDA": 374.0}, {"member": "Rh", "note": "A numerical check moves PBEsol's 285 meV by 47 meV, so the values may be off by about as much. In r²SCAN+rVV10, spin lowers the thinner kinked slab by 13 meV for each kink, so that method's values, which are without spin, aren't of its lowest state. The other methods weren't tried with spin.", "r²SCAN+rVV10": 284.0, "PBEsol": 285.0, "RPBE": 233.0, "LDA": 295.0}], "agreement": {"margin": 15.0, "all methods": {"on_each_member's_sign": {"agree": 3, "disagree": 0}, "on_each_pair's_order": {"agree": 3, "disagree": 0}}, "PBEsol against r²SCAN+rVV10": {"on_each_member's_sign": {"agree": 3, "disagree": 0}, "on_each_pair's_order": {"agree": 3, "disagree": 0}, "mean_difference": 3.0, "mean_absolute_difference_as_percent_of_the_mean_size": 1.4, "mean_absolute_difference_in_changes_between_members_as_percent_of_their_mean_size": 5.3}, "RPBE against r²SCAN+rVV10": {"on_each_member's_sign": {"agree": 3, "disagree": 0}, "on_each_pair's_order": {"agree": 3, "disagree": 0}, "mean_difference": -43.7, "mean_absolute_difference_as_percent_of_the_mean_size": 16.1, "mean_absolute_difference_in_changes_between_members_as_percent_of_their_mean_size": 9.6}, "LDA against r²SCAN+rVV10": {"on_each_member's_sign": {"agree": 3, "disagree": 0}, "on_each_pair's_order": {"agree": 3, "disagree": 0}, "mean_difference": 12.0, "mean_absolute_difference_as_percent_of_the_mean_size": 4.4, "mean_absolute_difference_in_changes_between_members_as_percent_of_their_mean_size": 3.7}}}]}